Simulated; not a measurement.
{"formula": "Li(O2)4", "space_group": "R-3m", "property": "surface energy and work function", "of": {"face": "(1 1 -2 0)", "termination": "half a plane of O, with LiO4 at 1.42 Å beneath it as cut"}, "method": {"name": "r²SCAN+rVV10 on a slab", "program": "dft", "known_error": "In our r²SCAN tests on four faces of Fe and Ni, work functions were 0.25 to 1.0 eV too low, and Fe's mean surface energy matched measurement; other magnets' are untested."}, "notes": ["The surface stress is rough: in our test on one face of a metal, it went from 0.8 to 1.9 N/m with the mesh and the thickness.", "The moments are sizes, for each element's outermost atoms, however deep those lie. Each is within a sphere whose radius is about 0.4 of its atom's shortest bond, so a change in that bond at the face changes the value by that alone.", "The cut leaves half of one plane on each side, and a face that ends in a whole plane can have very different values.", "The cut breaks 5.4 Li–O (2.07 Å) bonds per nm², for the two new faces together.", "The slab is bare and stoichiometric. A learned potential (PET-OMat) chose its cut and starting positions, from which r²SCAN+rVV10 relaxed it, with its middle held. A reconstruction may have been missed, and no other thickness was tried.", "The remaining notes are on the crystal's structure and ground state.", "r²SCAN+rVV10 can give a metal moments that are too large, or that the real one lacks, and can choose the wrong order."], "caution": "Some of these results are doubtful; see the notes after them.", "values": {"surface_energy_J_per_m2": 0.34, "work_function_eV": 4.76, "tensile_surface_stress_averaged_over_directions_N_per_m": 0.2, "outer_atoms_move_out_from_slab_middle_A": {"O": 0.29}, "moment_within_spheres_of_topmost_atoms_μB": {"O": 0.53}, "their_moment_within_spheres_in_the_crystal_μB": {"O": 0.49}}, "structure": {"cell": {"a": 5.662, "c": 11.28}, "sites": [["Li", "3a", 0, 0, 0], ["O", "6c", 0, 0, 0.4467], ["O", "18h", 0.1653, 0.8347, 0.7784]], "relaxed_in": "r²SCAN+rVV10", "starting_structure": "a calculated one from the Materials Project", "slab": {"atoms": 36, "thickness_A": 11.3, "surface_cell": {"a": 4.98, "b": 7.54, "gamma": 78.9}}}, "ground_state": {"method": "r²SCAN+rVV10", "program": "dft", "energy_above_hull_meV_per_atom": 43, "magnetic_order": "ferrimagnetic", "kind_of_order_is_decided_in_this_method": false}, "notes_on_the_results": {"notes": ["Those differ slightly, which adds to the error of any difference between the runs, and can by itself fail a check.", "The final run leaves forces of up to 0.51 eV/Å, so the slab isn't fully relaxed.", "The final run lies 0.12 J/m² below the end of the relaxation, so it may be in another state of its spins or orbitals, in which the atoms weren't relaxed.", "The slab was started in the crystal's magnetic order, and no other was tried, but the spins of some O atoms near a face turned over.", "The atoms of so soft a crystal can stay where the learned potential left them, with forces under the limit, so the outer atoms' moves are unsure.", "The remaining notes are on the crystal's structure and ground state.", "The crystal's relaxation began in space group P1 with 9 atoms in the primitive cell, and ended within 0.03 Å of the higher symmetry of space group R-3m.", "The crystal's strongest bonds, judged by their lengths, formed chains before its relaxation, and now form a three-dimensional network.", "Learned potentials relaxed some other structures of this formula and put them higher, and DFT didn't calculate them, so one may still be lower.", "The magnetic order is undecided, since the lowest states are too close to rank with confidence.", "The crystal's O₂ or O₃ groups have unpaired electrons, which r²SCAN+rVV10 spreads into a band. The superoxides of K, Rb and Cs are really insulators (Kováčik et al., 2012, arXiv:1206.1423), and this crystal may well be one too."]}, "run_times": {"this_property": ["The learned potential PET-OMat, first guess at the structure, which DFT may not use (9 atoms): 12 s on 4 vCPUs (AMD EPYC).", "The learned potential PET-OMat, screening and relaxations of candidate slabs, 3 runs (at most 96 atoms): from 3.3 min (1 face) to 11 min (12 faces) on 16 vCPUs (AMD EPYC), summing to 18 min.", "r²SCAN+rVV10 relaxation in a fixed cell, 3 runs (spin-polarised, cell with vacuum): from 3.3 min (27 atoms, 56 k-points, 20 steps) to 9.1 min (54 atoms, 32 k-points, 14 steps) on 16 vCPUs (AMD EPYC), summing to 19 min.", "r²SCAN+rVV10 single point, 7 runs (spin-polarised): from 56 s (9 atoms, 1,980 k-points) to 6.7 min (54 atoms, 55 k-points, cell with vacuum) on 16 vCPUs (AMD EPYC), summing to 19 min.", "r²SCAN+rVV10 relaxation in a fixed cell, with its SCF unconverged (54 atoms, 32 k-points, spin-polarised, cell with vacuum, 1 step): 27 min on 16 vCPUs (AMD EPYC).", "r²SCAN+rVV10 relaxation in a fixed cell (54 atoms, 32 k-points, spin-polarised, cell with vacuum, 25 steps): 3.5 h on 32 vCPUs (AMD EPYC).", "Together these used 134 vCPU-hours.", "These runs were for 4 cuts of its faces together."]}}